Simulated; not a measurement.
{"formula": "Ni2PdPtGe2", "space_group": "P4mm", "property": "optical response and colour of a metal", "method": {"name": "r²SCAN", "program": "dft", "known_error": "In our tests on 21 metals, its reflectance near 633 nm missed the measured one by 4 percentage points in the median, but by 19 to 28 in copper, TiN and AuAl₂, and in an earlier test by 38 in VN."}, "notes": ["The spectrum is that of independent particles, without local fields or spin–orbit coupling. The free electrons' damping isn't calculated, but taken as 0.1 eV. The transitions between bands are smeared by 0.1 eV, and their lifetimes, which would smooth peaks and dips, are left out.", "A reflectance is a flat surface's at normal incidence, and the colour is that of its mirror reflection in daylight. They and ε are means over polarisations. The film is free-standing and has that mean ε, and the sunlight is AM1.5G. The sphere is far smaller than the wavelength, and a value for a range is a mean over photon energy.", "The lowest plasmon is taken as the first energy at which ε₁ rises through zero with an ε₂ under 2, or under 5 if that zero is sharp. The strongest peak of energy loss can lie far higher. Over 8 eV ε₁ often grazes zero, so the plasmon can be many eV wide, and another zero could have counted. Its energy hasn't been tested against measurement."], "values": {"unscreened_plasma_energy_of_free_electrons_eV": 3.47, "least_unscreened_plasma_energy_over_polarisations_eV": 3.13, "polarisation_of_plasmon_and_onset": "across c", "lowest_plasmon_eV": 17.77, "interband_onset_eV": null, "reflectance_percent": {"450 nm": 48, "550 nm": 53, "633 nm": 53, "650 nm": 53}, "permittivity_at_633_nm": {"ε1": 0.14, "ε2": 19}, "interband_ε2": {"0.5 eV": 50, "0.75 eV": 38, "1 eV": 34, "1.25 eV": 40, "1.5 eV": 30, "2 eV": 19, "3 eV": 13, "5 eV": 8.4}, "colour_CIELAB": {"L*": 77, "a*": -1, "b*": 5, "C*": 5}, "sunlight_absorbed_by_an_opaque_piece_percent": 44, "daylight_through_a_10_nm_film_percent": 25, "width_of_hyperbolic_range_eV": 0.0, "absorption_of_a_small_sphere_in_water_um2_per_um3": {"400 to 700 nm": 16, "700 to 1350 nm": 4.7}, "mean_interband_ε2_from_800_to_2500_nm": 39}, "structure": {"cell": {"a": 3.625, "c": 6.176}, "sites": [["Ni", "2c", 0.5, 0, 0], ["Pd", "1a", 0, 0, 0.3591], ["Pt", "1b", 0.5, 0.5, 0.6428], ["Ge", "1a", 0, 0, 0.7533], ["Ge", "1b", 0.5, 0.5, 0.2452]], "relaxed_in": "r²SCAN", "starting_structure": "a calculated one from the Open Quantum Materials Database"}, "ground_state": {"method": "r²SCAN", "program": "dft", "energy_above_hull_meV_per_atom": 0, "magnetic_order": "none"}, "notes_on_the_results": {"notes": ["The free electrons' plasma energy is 3.47 eV (3.6 across c and 3.1 along c). The plasmon is given for light polarised across c, where the crystal conducts best. That polarisation's ε₁ first rises through zero at 0.43 eV, but with an ε₂ of 67 that is too damped to count as a plasmon. The lowest zero that is sharp, or has little loss, is the plasmon at 17.77 eV.", "Up to 8 eV, the mean ε₂ of the transitions between bands has local peaks of 54 at 0.6 eV and 41 at 1.3 eV. For light polarised across c, the ε₂ of the transitions between bands is already over 1 at 0.3 eV, the lowest energy that is looked at, so no onset is given. A clear window, in which it stays under 1 just above the plasmon, is looked for only where the plasmon lies under 5 eV.", "At 633 nm, by axis, ε is 3.1 + 17i across c and −5.7 + 23i along c. Depending on the polarisation, it reflects 49% across c and 61% along c, a contrast of 12 points.", "The absorption of a small sphere of it in water has no strong, clear peak between 0.5 and 5 eV, but rises to 52 μm² per μm³ by 5 eV. The sphere's plasmon needs ε₁ near −3.5 and a small ε₂.", "From 1.66 eV to 2.87 eV, ε₁ is negative for one polarisation and positive for another, and that is the widest of several such stretches. But to count as hyperbolic it has to be larger in size than ε₂ in both, and no such range is 0.05 eV wide. Within that stretch it comes nearest at 2.12 eV, where ε is 4.6 + 18i across c and −6.8 + 19i along c."]}, "run_times": {"this_property": ["r²SCAN single point with independent-particle optics (6 atoms, 720 k-points, 46 empty bands, k·p interpolation between the k-points): 28 min on 4 vCPUs (AMD EPYC)."]}}